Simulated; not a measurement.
{"formula": "LaCu2O4", "space_group": "I4_1/a", "property": "Raman spectrum", "method": {"name": "harmonic modes at Γ, from force constants by displacements in r²SCAN", "program": "The DFT code, with our own scripts for the modes and their symmetries", "known_error": "In our tests on 11 magnets with a gap, ten of them with a U, half of 62 measured Raman lines were met within 1.2%, and nine in ten within 3.8%."}, "notes": ["Only a few kinds of bond are examined in naming a mode's motion, so it may also stretch others.", "The magnetic order has less symmetry than the atoms, and the modes are averaged over its domains, so any splitting that it causes is left out.", "Scattering by magnons is left out.", "The remaining notes are on the crystal's structure and ground state.", "r²SCAN can choose the wrong magnetic order, or give one to a crystal that really has none."], "caution": "The crystal's structure or ground state is in some doubt; see the notes after the results.", "values": {"lines_allowed_by_symmetry": 11, "strongest_line_cm-1": null, "strongest_line_percent_of_area": null, "strongest_line_efficiency_1e-9_per_cm_per_sr": null, "total_efficiency_1e-9_per_cm_per_sr": null, "lines": [{"frequency_cm-1": 149, "symmetry": "Eg", "kinetic_energy_and_motion": "La 99%"}, {"frequency_cm-1": 167, "symmetry": "Bg", "kinetic_energy_and_motion": "La 100%"}, {"frequency_cm-1": 250, "symmetry": "Ag", "kinetic_energy_and_motion": "O 100%"}, {"frequency_cm-1": 288, "symmetry": "Eg", "kinetic_energy_and_motion": "O 99%"}, {"frequency_cm-1": 304, "symmetry": "Bg", "kinetic_energy_and_motion": "O 100%"}, {"frequency_cm-1": 413, "symmetry": "Eg", "kinetic_energy_and_motion": "O 100%; stretches Cu–O"}, {"frequency_cm-1": 416, "symmetry": "Bg", "kinetic_energy_and_motion": "O 100%"}, {"frequency_cm-1": 454, "symmetry": "Ag", "kinetic_energy_and_motion": "O 100%; stretches Cu–O"}, {"frequency_cm-1": 508, "symmetry": "Eg", "kinetic_energy_and_motion": "O 100%; stretches Cu–O"}, {"frequency_cm-1": 524, "symmetry": "Ag", "kinetic_energy_and_motion": "O 100%"}, {"frequency_cm-1": 551, "symmetry": "Bg", "kinetic_energy_and_motion": "O 100%; stretches Cu–O"}], "optical_modes_by_where_symmetry_allows_them": {"Raman": "3Ag + 4Bg + 4Eg", "infrared": "6Au + 6Eu", "neither Raman nor infrared": "6Bu"}}, "structure": {"origin_choice": 2, "cell": {"a": 5.879, "c": 9.746}, "sites": [["La", "4a", 0, 0.25, 0.125], ["Cu", "8d", 0, 0, 0.5], ["O", "16f", 0.143, 0.0248, 0.3261]], "relaxed_in": "r²SCAN", "starting_structure": "a calculated one from the Alexandria database"}, "ground_state": {"method": "r²SCAN", "program": "dft", "energy_above_hull_meV_per_atom": 0, "magnetic_order": "antiferromagnetic"}, "notes_on_the_results": {"notes": ["The lines' areas aren't calculated. The DFT code gives a magnet's only in a GGA, and in PBEsol without a U this one has no gap, or almost none.", "A separate calculation of its harmonic spectrum, by frozen waves, found no imaginary mode at its own wavevectors.", "The remaining notes are on the crystal's structure and ground state.", "In its magnetic order, a distortion strains the crystal by up to 1.5% and shifts atoms by up to 0.05 Å, which is averaged out in the structure that is given.", "Without a U, the gap in r²SCAN of a compound with moments on an open d shell can be several times too narrow."]}, "run_times": {"this_property": ["r²SCAN finite-difference Γ-point phonons with their ground state (14 atoms, 252 k-points, spin-polarised): 9.7 min on 16 vCPUs (AMD EPYC).", "PBEsol single point (14 atoms, 60 k-points, spin-polarised): 17 s on 4 vCPUs (Intel Xeon).", "Together these used 2.6 vCPU-hours."]}}